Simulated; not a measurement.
{"series": "Core levels after adsorption of the C2 hydrocarbons on Ru(0001), with a quarter layer of O in hcp hollows (2×2)", "what_changes": "the order of the C–C bond", "about": "These values are gathered from the members' own records, and the series may have further members that aren't given here. A pair of members is compared in the methods that have both. The methods disagree on it if two put it in opposite orders, each by more than any stated margin, and it's otherwise too close to tell if one is within that margin. Signs are counted likewise. A percentage is null where the mean size is within the margin. Agreement between methods doesn't show that they're right.", "quantities": [{"quantity": "C 1s binding energy from the Fermi level, in eV", "methods_and_checks": ["Plane-wave PAW DFT in VASP 6.6.1, as the difference of total energies with and without a core hole, corrected on a surface for the hole's periodic images. Each functional takes the same structure, which r²SCAN+rVV10 in our DFT code relaxed, mostly from a learned potential's proposal. Each element's binding energies are tied to one measured line, so the functionals' agreement on their size shows little, and it's their changes between members that test them. The runs have a frozen core, and on our test molecules r²SCAN's 2p shifts of Al, Si, P and S were on average 6 to 7% larger than all-electron PySCF's, by up to 0.6 eV, and some metals' were off by as large a share or more. A small shift whose initial- and final-state parts nearly cancel can be off by a larger one. A member with unlike atoms of an element gives the sort that its note names. Unless the quantity names an element, that atom can be of another element from one member to the next, as the one that binds comes first. Outside metals each face has its own zero, its vacuum level, so a change of binding energy between faces includes that of their potentials, and spectra wouldn't show it as it stands. Members can differ in their site and coverage, and their own records have the known errors."], "members": [{"member": "C2H6", "note": "1s of C in C2H6, bonded to 3 H and C; the mean of 1 at 284.37 and 1 at 284.10 in r²SCAN", "r²SCAN": 284.24, "RPBE": 284.28, "PBEsol": 284.16}, {"member": "C2H4", "note": "1s of C in C2H4, bonded to 2 H and C, and to Ru of the surface", "r²SCAN": 283.49, "RPBE": 283.54, "PBEsol": 283.59}, {"member": "C2H2", "note": "1s of C in C2H2, bonded to H and C, and to 2 Ru of the surface", "r²SCAN": 283.39, "RPBE": 283.46, "PBEsol": 283.6}], "agreement": {"margin": 0.1, "all methods": {"on_each_member's_sign": {"agree": 3, "disagree": 0}, "on_each_pair's_order": {"agree": 2, "disagree": 0, "too_close_to_tell": 1}}, "RPBE against r²SCAN": {"on_each_member's_sign": {"agree": 3, "disagree": 0}, "on_each_pair's_order": {"agree": 2, "disagree": 0, "too_close_to_tell": 1}, "mean_difference": 0.0533, "mean_absolute_difference_as_percent_of_the_mean_size": 0.0, "mean_absolute_difference_in_changes_between_members_as_percent_of_their_mean_size": 3.5}, "PBEsol against r²SCAN": {"on_each_member's_sign": {"agree": 3, "disagree": 0}, "on_each_pair's_order": {"agree": 2, "disagree": 0, "too_close_to_tell": 1}, "mean_difference": 0.0767, "mean_absolute_difference_as_percent_of_the_mean_size": 0.0, "mean_absolute_difference_in_changes_between_members_as_percent_of_their_mean_size": 34.1}}}, {"quantity": "shift of the named atom's line from the free molecule's, in eV", "methods_and_checks": ["Plane-wave PAW DFT in VASP 6.6.1, as the difference of total energies with and without a core hole, corrected on a surface for the hole's periodic images. Each functional takes the same structure, which r²SCAN+rVV10 in our DFT code relaxed, mostly from a learned potential's proposal. Each element's binding energies are tied to one measured line, so the functionals' agreement on their size shows little, and it's their changes between members that test them. The runs have a frozen core, and on our test molecules r²SCAN's 2p shifts of Al, Si, P and S were on average 6 to 7% larger than all-electron PySCF's, by up to 0.6 eV, and some metals' were off by as large a share or more. A small shift whose initial- and final-state parts nearly cancel can be off by a larger one. A member with unlike atoms of an element gives the sort that its note names. Unless the quantity names an element, that atom can be of another element from one member to the next, as the one that binds comes first. Outside metals each face has its own zero, its vacuum level, so a change of binding energy between faces includes that of their potentials, and spectra wouldn't show it as it stands. Members can differ in their site and coverage, and their own records have the known errors."], "members": [{"member": "C2H6", "note": "1s of C in C2H6, bonded to 3 H and C; the mean of 1 at -1.14 and 1 at -1.41 in r²SCAN; counted from free C2H6's C bonded to 3 H and C", "r²SCAN": -1.28, "RPBE": -1.4, "PBEsol": -1.3}, {"member": "C2H4", "note": "1s of C in C2H4, bonded to 2 H and C, and to Ru of the surface; counted from free C2H4's C bonded to 2 H and C", "r²SCAN": -2.13, "RPBE": -2.25, "PBEsol": -2.04}, {"member": "C2H2", "note": "1s of C in C2H2, bonded to H and C, and to 2 Ru of the surface; counted from free C2H2's C bonded to H and C", "r²SCAN": -2.76, "RPBE": -2.81, "PBEsol": -2.56}], "agreement": {"margin": 0.1, "all methods": {"on_each_member's_sign": {"agree": 3, "disagree": 0}, "on_each_pair's_order": {"agree": 3, "disagree": 0}}, "RPBE against r²SCAN": {"on_each_member's_sign": {"agree": 3, "disagree": 0}, "on_each_pair's_order": {"agree": 3, "disagree": 0}, "mean_difference": -0.0967, "mean_absolute_difference_as_percent_of_the_mean_size": 4.7, "mean_absolute_difference_in_changes_between_members_as_percent_of_their_mean_size": 4.7}, "PBEsol against r²SCAN": {"on_each_member's_sign": {"agree": 3, "disagree": 0}, "on_each_pair's_order": {"agree": 3, "disagree": 0}, "mean_difference": 0.09, "mean_absolute_difference_as_percent_of_the_mean_size": 5.0, "mean_absolute_difference_in_changes_between_members_as_percent_of_their_mean_size": 14.9}}}, {"quantity": "shift from the substrate's own line, of a surface atom that the species has changed, in eV", "methods_and_checks": ["Plane-wave PAW DFT in VASP 6.6.1, as the difference of total energies with and without a core hole, corrected on a surface for the hole's periodic images. Each functional takes the same structure, which r²SCAN+rVV10 in our DFT code relaxed, mostly from a learned potential's proposal. Each element's binding energies are tied to one measured line, so the functionals' agreement on their size shows little, and it's their changes between members that test them. The runs have a frozen core, and on our test molecules r²SCAN's 2p shifts of Al, Si, P and S were on average 6 to 7% larger than all-electron PySCF's, by up to 0.6 eV, and some metals' were off by as large a share or more. A small shift whose initial- and final-state parts nearly cancel can be off by a larger one. A member with unlike atoms of an element gives the sort that its note names. Unless the quantity names an element, that atom can be of another element from one member to the next, as the one that binds comes first. Outside metals each face has its own zero, its vacuum level, so a change of binding energy between faces includes that of their potentials, and spectra wouldn't show it as it stands. Members can differ in their site and coverage, and their own records have the known errors."], "members": [{"member": "C2H6", "note": "3d5/2 of surface Ru bonded to H and 9 Ru", "r²SCAN": -0.43, "RPBE": -0.41, "PBEsol": -0.38}, {"member": "C2H4", "note": "3d5/2 of surface Ru bonded to 9 Ru, and to 2 C of the species", "r²SCAN": -0.38, "RPBE": -0.34, "PBEsol": -0.33}, {"member": "C2H2", "note": "3d5/2 of surface Ru bonded to O and 9 Ru, and to C of the species", "r²SCAN": 0.12, "RPBE": 0.12, "PBEsol": 0.11}], "agreement": {"margin": 0.1, "all methods": {"on_each_member's_sign": {"agree": 3, "disagree": 0}, "on_each_pair's_order": {"agree": 2, "disagree": 0, "too_close_to_tell": 1}}, "RPBE against r²SCAN": {"on_each_member's_sign": {"agree": 3, "disagree": 0}, "on_each_pair's_order": {"agree": 2, "disagree": 0, "too_close_to_tell": 1}, "mean_difference": 0.02, "mean_absolute_difference_as_percent_of_the_mean_size": 6.5, "mean_absolute_difference_in_changes_between_members_as_percent_of_their_mean_size": 7.3}, "PBEsol against r²SCAN": {"on_each_member's_sign": {"agree": 3, "disagree": 0}, "on_each_pair's_order": {"agree": 2, "disagree": 0, "too_close_to_tell": 1}, "mean_difference": 0.03, "mean_absolute_difference_as_percent_of_the_mean_size": 11.8, "mean_absolute_difference_in_changes_between_members_as_percent_of_their_mean_size": 10.9}}}]}